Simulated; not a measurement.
{"formula": "Cs2Pb2Cl5F", "space_group": "Amm2", "property": "effective masses", "method": {"name": "r²SCAN+rVV10 without spin–orbit coupling or phonons, as the bare bands' conductivity masses, averaged over each edge's carriers at 300 K", "program": "The DFT code and BoltzTraP2 26.3.1", "known_error": "Without spin–orbit coupling, masses in compounds of Tl, Pb, Bi, Po or At can be far off, and in our tests on two lead chalcogenides were about four times the measured ones or more."}, "notes": ["A carrier's mass is the harmonic mean over directions.", "The distance to the next band is the least at one k-point, among the states within 0.1 eV of the edge.", "Spin–orbit coupling on its heavy atoms can change the masses markedly.", "Coordinates of k are in the reciprocal axes of the conventional cell.", "The remaining notes are on the crystal's structure and ground state.", "Without spin–orbit coupling, the gap in r²SCAN+rVV10 of a halide of Tl or Pb is typically about 10% too narrow.", "With spin–orbit coupling a gap in r²SCAN+rVV10 is usually too narrow, so it needn't be nearer the real one than the gap without."], "caution": "The crystal's structure or ground state is in some doubt; see the notes after the results.", "structure": {"cell": {"a": 5.68, "b": 10.015, "c": 11.196}, "sites": [["Cs", "2a", 0, 0, 0], ["Cs", "2a", 0, 0, 0.4422], ["Pb", "4e", 0.5, 0.2154, 0.6921], ["Cl", "2b", 0.5, 0, 0.2362], ["Cl", "4d", 0, 0.216, 0.7072], ["Cl", "4e", 0.5, 0.2024, 0.9538], ["F", "2b", 0.5, 0, 0.6076]], "relaxed_in": "r²SCAN+rVV10", "starting_structure": "a calculated one, made by putting other elements into a structure from the Materials Project or the Crystallography Open Database and relaxing it with the learned potential PET-OMat"}, "values": {"electron_mass_mₑ": 0.44, "electron_masses_by_direction_mₑ": {"along c": 0.19, "along a": 1.2, "along b": 1.6}, "electron_density_of_states_mass_mₑ": 0.71, "effective_density_of_conduction_states_at_300_K_per_cm3": 1.5e+19, "conduction_bottom_at": "zone-boundary point k = (0.5, 0, 1)", "distance_to_the_next_conduction_band_eV": 0.24, "hole_mass_mₑ": 0.33, "hole_masses_by_direction_mₑ": {"along a": 0.23, "along c": 0.31, "along b": 0.66}, "hole_density_of_states_mass_mₑ": 0.35, "effective_density_of_valence_states_at_300_K_per_cm3": 5.1e+18, "valence_top_at": "zone-boundary point k = (0.5, 0, 0)", "distance_to_the_next_valence_band_eV": 1.18}, "ground_state": {"method": "r²SCAN+rVV10", "program": "dft", "energy_above_hull_meV_per_atom": 35, "magnetic_order": "none"}, "notes_on_the_results": {"notes": ["The remaining notes are on the crystal's structure and ground state.", "The crystal's relaxation moved far from the starting structure."]}, "run_times": {"this_property": ["r²SCAN+rVV10 single point with band energies (10 atoms, 32 k-points, bands at 39 k-points): 15 s on 4 vCPUs (Intel Xeon).", "r²SCAN+rVV10 single point with band energies, 5 runs (10 atoms, 32 k-points): from 10 s (bands at 146 k-points) to 25 s (bands at 320 k-points) on 16 vCPUs, summing to 88 s.", "BoltzTraP2, band interpolation and Boltzmann transport (10 atoms, 4 bands, 656 irreducible k-points): 14 s on 4 vCPUs (Intel Xeon).", "Together these used 25 vCPU-minutes."]}}